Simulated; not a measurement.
{"formula": "BiCu3O4", "space_group": "Pm-3n", "property": "magnetic ground state among collinear orders", "method": {"name": "r²SCAN", "program": "dft", "known_error": "On oxides and halides that come out as metals without a U in our tests, it told rightly whether a magnet has a net moment or is an antiferromagnet in 25 of 44, and gave moments to 32 of 38 that have no magnetic order. Its competing phases and elements may have used any of our builds. Put on one zero, their energies agreed within 0.13 meV per atom in nine of ten, but about one magnetic run in fifty ended in another state."}, "notes": ["The moments are spins alone, and a site's is that within a sphere whose radius is about 0.4 of its atom's shortest bond.", "The values with spin–orbit coupling rest on a further run, with no atom moved and the spins started along c. All the others leave it out.", "r²SCAN binds monovalent Cu in oxides too weakly against divalent Cu and the metal, by about 0.1 eV for each Cu atom in our test against measurement. So it makes Cu₂O unstable against CuO and Cu, though the real one is stable.", "Without a U, r²SCAN can turn an insulating oxide or halide with moments into a metal.", "r²SCAN can give a metal moments that are too large, or that the real one lacks, and can choose the wrong order."], "caution": "Some of these results are doubtful; see the notes after them.", "structure": {"cell": {"a": 5.698}, "sites": [["Bi", "2a", 0, 0, 0], ["Cu", "6c", 0.25, 0, 0.5], ["O", "8e", 0.25, 0.25, 0.25]], "relaxed_in": "r²SCAN", "starting_structure": "a calculated one from the Alexandria database"}, "values": {"magnetic_order": "antiferromagnetic", "kind_of_order_is_decided_in_this_method": true, "net_moment_μB_per_formula_unit": 0.0, "site_moments_μB": {"Cu": [0.39, -0.39, 0.35, -0.35], "O": [0.15, -0.15, 0.06, -0.06]}, "with_spin_orbit": {"sizes_of_spin_moments_μB": {"Cu": 0.38}}, "without_it_on_the_same_k_points": {"sizes_of_spin_moments_μB": {"Cu": 0.38}}, "list_of_orders": [{"order": "the ground state's order (spins opposed in 2/3 of the Cu–Cu pairs at 2.85 Å and 1/3 at 3.49 Å)", "energy_meV_per_magnetic_atom": -10.6}, {"order": "spins opposed in half of the Cu–Cu pairs at 2.85 Å and half at 3.49 Å", "energy_meV_per_magnetic_atom": -8.5}, {"order": "spins opposed in 2/3 of the Cu–Cu pairs at 2.85 Å and 2/3 at 3.49 Å", "energy_meV_per_magnetic_atom": -7.7}, {"order": "spins opposed in 1/3 of the Cu–Cu pairs at 2.85 Å and 2/3 at 3.49 Å", "energy_meV_per_magnetic_atom": -4.8}, {"order": "spins opposed in all of the Cu–Cu pairs at 2.85 Å and half at 3.49 Å", "energy_meV_per_magnetic_atom": -2.5}, {"order": "parallel spins", "energy_meV_per_magnetic_atom": 0}]}, "ground_state": {"method": "r²SCAN", "program": "dft", "energy_above_hull_meV_per_atom": 125}, "notes_on_the_results": {"notes": ["By their coarse meshes of k-points, the list's energies can be several meV off.", "Spins are opposed in 2/3 of the Cu–Cu pairs at 2.85 Å and in 1/3 at 3.49 Å.", "This is the lowest state found from 12 collinear starts. The list's distances and energies, per Cu, are from rougher runs with fewer k-points, on the structure relaxed from parallel spins. With the two compared states relaxed and with the full k-points, this state lies 9.4 meV per Cu below parallel spins. The list leaves out further states, from −4.0 up.", "In its magnetic order, a distortion shifts atoms by up to 0.01 Å, which is averaged out in the structure that is given."]}}